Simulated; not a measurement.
{"formula": "Ti2Pt3Zn2", "space_group": "R-3m", "property": "electric field gradients and quadrupole couplings", "method": {"name": "r²SCAN", "program": "dft", "known_error": "These runs use's own PAW data, which differ from the ground state's."}, "notes": ["The gradients are for atoms at rest. Vzz is the tensor's principal value of largest size. A coupling is the size of eQVzz/h, for the isotope's tabulated quadrupole moment Q (Stone, IAEA, INDC(NDS)-0833, 2021). A site's number counts its element's sites in the structure's order.", "Spin–orbit coupling is left out, which can move the gradients at and beside Pt. In our tests it moved some heavy elements' by next to nothing, and Bi's in Bi₂Se₃ by over half."], "caution": "Some of these results are doubtful; see the notes after them.", "values": {"sites": {"Ti": {"Vzz_1e21_V_per_m2": 6.94, "asymmetry": 0.0, "isotope": "49Ti", "quadrupole_coupling_size_MHz": 41.4, "highest_NQR_line_MHz": 8.88}, "Pt1": {"Vzz_1e21_V_per_m2": 0.57, "asymmetry": 0.0, "Vzz_axis": "along c (towards a neighbouring Zn)"}, "Pt2": {"Vzz_1e21_V_per_m2": 1.35, "asymmetry": 0.0, "Vzz_axis": "along c (along its bonds to Ti and Zn)"}, "Zn": {"Vzz_1e21_V_per_m2": -5.73, "asymmetry": 0.0, "isotope": "67Zn", "quadrupole_coupling_size_MHz": 16.9, "highest_NQR_line_MHz": 5.07}}}, "structure": {"cell": {"a": 4.419, "c": 19.995}, "sites": [["Ti", "6c", 0, 0, 0.3888], ["Pt", "3a", 0, 0, 0], ["Pt", "6c", 0, 0, 0.2579], ["Zn", "6c", 0, 0, 0.1308]], "relaxed_in": "r²SCAN", "starting_structure": "a calculated one from the Alexandria database"}, "ground_state": {"method": "r²SCAN", "program": "dft", "energy_above_hull_meV_per_atom": 88, "magnetic_order": "none"}, "notes_on_the_results": {"notes": ["At Pt1, a coarser mesh of k-points changes the gradient by 15%.", "By Löwdin's projections in the DFT code, Pt1's d orbitals hold 9.07 electrons, and dxy + dx²−y² − (dxz + dyz)/2 − dz² is −0.02, with z along the axis of Vzz; Pt2's d orbitals hold 9.02 electrons, and dxy + dx²−y² − (dxz + dyz)/2 − dz² is −0.04, with z along the axis of Vzz. These counts move charge from anions to cations, so they compare only between sites with like neighbours, and to about 0.03 electron. A positive imbalance makes Vzz more positive, but uneven p orbitals, which aren't counted, often outweigh it.", "The gradient at Pt1 and Pt2 is what is left of large parts that cancel.", "At Ti and Zn, a coarser mesh of k-points may change the gradient by up to a quarter, or by 0.04 × 10²¹ V/m² where it is small.", "We haven't compared a gradient at Pt1 and Pt2 with measurement, so the known error doesn't cover it."]}, "run_times": {"this_property": ["r²SCAN single point with electric field gradients (7 atoms, 4,000 k-points): 98 s on 4 vCPUs (Intel Xeon).", "r²SCAN single point with electric field gradients on a coarser k-mesh as a check (7 atoms, 1,936 k-points): 38 s on 4 vCPUs (Intel Xeon).", "r²SCAN single point (7 atoms, 864 k-points): 23 s on 4 vCPUs (Intel Xeon).", "Together these used 11 vCPU-minutes."]}}